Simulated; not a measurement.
{"formula": "Nb4FeSi", "space_group": "P4/mcc", "property": "surface energy and work function", "of": {"face": "(0 0 1)", "termination": "half a plane of FeSi, with 4 Nb at 1.25 Å beneath it as cut"}, "method": {"name": "r²SCAN on a slab", "program": "dft", "known_error": "In our r²SCAN tests on four faces of Fe and Ni, work functions were 0.25 to 1.0 eV too low, and Fe's mean surface energy matched measurement; other magnets' are untested."}, "notes": ["The slab was started in the crystal's magnetic order, and no other was tried at the face.", "The surface stress is rough: in our test on one face of a metal, it went from 0.8 to 1.9 N/m with the mesh and the thickness.", "The moments are sizes, for each element's outermost atoms, however deep those lie. Each is within a sphere whose radius is about 0.4 of its atom's shortest bond, so a change in that bond at the face changes the value by that alone.", "The cut leaves half of one plane on each side, and a face that ends in a whole plane can have very different values.", "The slab is bare and stoichiometric. A learned potential (PET-OMat) chose its cut and starting positions, from which r²SCAN relaxed it. A reconstruction may have been missed, and no other thickness was tried.", "The remaining notes are on the crystal's structure and ground state.", "A real form can lie above another if it is made at high pressure or temperature. DFT can also misrank two forms, as r²SCAN puts rutile above anatase, and hcp Co above bcc.", "r²SCAN puts the magnetic metals Cr, Fe and Co too low in energy beside many of their compounds, so one that has been made can seem unstable, most of all where that element is among its competing phases.", "r²SCAN can give a metal moments that are too large, or that the real one lacks, and can choose the wrong order."], "values": {"surface_energy_J_per_m2": 2.51, "work_function_eV": 4.29, "tensile_surface_stress_averaged_over_directions_N_per_m": 2.2, "outer_atoms_move_out_from_slab_middle_A": {"Fe": 0.08, "Si": -0.12}, "moment_within_spheres_of_topmost_atoms_μB": {"Fe": 2.74}, "their_moment_within_spheres_in_the_crystal_μB": {"Fe": 1.86}}, "structure": {"cell": {"a": 6.244, "c": 4.981}, "sites": [["Nb", "8m", 0.1557, 0.3354, 0], ["Fe", "2a", 0, 0, 0.25], ["Si", "2c", 0.5, 0.5, 0.25]], "relaxed_in": "r²SCAN", "starting_structure": "a calculated one from the Materials Project", "slab": {"atoms": 72, "thickness_A": 14.9, "surface_cell": {"a": 8.83, "b": 8.83, "gamma": 90.0}}}, "ground_state": {"method": "r²SCAN", "program": "dft", "energy_above_hull_meV_per_atom": 79, "magnetic_order": "antiferromagnetic"}, "notes_on_the_results": {"notes": ["The cut breaks 30.8 Nb–Nb (2.95 to 3.23 Å), 10.3 Nb–Fe (2.62 Å), 10.3 Nb–Si (2.69 Å), 2.6 Fe–Fe (2.49 Å) and 2.6 Si–Si (2.49 Å) bonds per nm², for the two new faces together.", "Another cut of this face gives 2.55 J/m², as the mean of its two sides.", "The remaining notes are on the crystal's structure and ground state.", "Another structure of this formula, one from Alexandria in space group I422, lies 61 meV per atom below the crystal."]}, "run_times": {"this_property": ["The learned potential PET-OMat, first guess at the structure, which DFT may not use (24 atoms): 8 s on 4 vCPUs (AMD EPYC).", "The learned potential PET-OMat, screening and relaxations of candidate slabs, 3 runs (at most 96 atoms): from 43 s (1 face) to 4.4 min (9 faces) on 16 vCPUs (AMD EPYC), summing to 6.1 min.", "r²SCAN relaxation in a fixed cell, 5 runs (spin-polarised, cell with vacuum): from 88 s (48 atoms, 24 k-points, 6 steps) to 32 min (72 atoms, 25 k-points, 9 steps) on 16 vCPUs, summing to 43 min.", "r²SCAN single point, 8 runs (spin-polarised): from 42 s (24 atoms, 686 k-points) to 10 min (72 atoms, 49 k-points, cell with vacuum) on 16 vCPUs (AMD EPYC), summing to 30 min.", "Together these used 21 vCPU-hours.", "These runs were for 5 cuts of its faces together."]}}